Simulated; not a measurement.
{"formula": "Ca2PdPt3", "space_group": "R-3m", "property": "electric field gradients and quadrupole couplings", "method": {"name": "r²SCAN", "program": "our DFT code", "known_error": "These runs use's own PAW data, which differ from the ground state's."}, "notes": ["The gradients are for atoms at rest. Vzz is the tensor's principal value of largest size. A coupling is the size of eQVzz/h, for the isotope's tabulated quadrupole moment Q (Stone, IAEA, INDC(NDS)-0833, 2021).", "Spin–orbit coupling is left out, which can move the gradients at and beside Pt. In our tests it moved some heavy elements' by next to nothing, and Bi's in Bi₂Se₃ by over half.", "We haven't compared a gradient at Pt with measurement, so the known error doesn't cover it."], "caution": "Some of these results are doubtful; see the notes after them.", "values": {"sites": {"Ca": {"Vzz_1e21_V_per_m2": -0.21, "asymmetry": 0.0, "isotope": "43Ca", "quadrupole_coupling_size_MHz": 0.211, "highest_NQR_line_MHz": 0.045}, "Pd": {"Vzz_1e21_V_per_m2": -11.1, "asymmetry": 0.0, "isotope": "105Pd", "quadrupole_coupling_size_MHz": 177, "highest_NQR_line_MHz": 53.2}, "Pt": {"Vzz_1e21_V_per_m2": -26.0, "asymmetry": 0.04, "Vzz_axis": "at 34° to its shortest bond (to Pt)"}}}, "structure": {"cell": {"a": 5.411, "c": 13.259}, "sites": [["Ca", "6c", 0, 0, 0.3757], ["Pd", "3a", 0, 0, 0], ["Pt", "9d", 0.5, 0, 0.5]], "relaxed_in": "r²SCAN", "starting_structure": "a guess, made by putting other elements into another crystal's structure, and relaxing or resizing it with learned potentials"}, "ground_state": {"method": "r²SCAN", "program": "our DFT code", "energy_above_hull_meV_per_atom": 0, "magnetic_order": "none"}, "notes_on_the_results": {"notes": ["Among the atoms of Pt, Vzz lies along 3 different directions.", "By Löwdin's projections in our DFT code, Pt's d orbitals hold 9.06 electrons, and dxy + dx²−y² − (dxz + dyz)/2 − dz² is +0.16, with z along the axis of Vzz. These counts move charge from anions to cations, so they compare only between sites with like neighbours, and to about 0.03 electron. A positive imbalance makes Vzz more positive, but uneven p orbitals, which aren't counted, often outweigh it.", "The gradient at Pd and Pt is what is left of large parts that cancel. In our repeats of gradients over 0.3 × 10²¹ V/m² that passed our other checks, our DFT code's and VASP's sizes differed by over a quarter at 3 of 36 sites of Pd.", "At Ca and Pd, a coarser mesh of k-points may change the gradient by up to a quarter, or by 0.04 × 10²¹ V/m² where it is small."]}, "run_times": {"this_property": ["Our DFT code, r²SCAN single point with electric field gradients (6 atoms, 15×15×15 k-mesh): 90 s on 4 vCPUs (Intel Xeon).", "Our DFT code, r²SCAN single point with electric field gradients on a coarser k-mesh as a check (6 atoms, 12×12×12 k-mesh): 18 s on 4 vCPUs (Intel Xeon).", "Our DFT code, r²SCAN single point (6 atoms, 9×9×9 k-mesh): 15 s on 4 vCPUs (AMD EPYC).", "Together these used 8.2 vCPU-minutes."]}}